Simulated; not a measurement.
{"formula": "TiGa2", "space_group": "I4_1/amd", "property": "surface energy and work function", "of": {"face": "(0 0 1)", "termination": "Ga, with Ti at 0.30 Å beneath it as cut"}, "method": {"name": "r²SCAN on a slab", "program": "dft", "known_error": "In our r²SCAN tests, work functions were 0.2 eV too low on average and up to 0.7 (37 faces of 16 crystals), and five elements' mean surface energies within 21% of measurement; compounds' are untested."}, "notes": ["The surface stress is rough: in our test on one face of a metal, it went from 0.8 to 1.9 N/m with the mesh and the thickness.", "The cut breaks 26.2 Ti–Ga (2.85 Å), 13.1 Ga–Ga (2.63 Å) and 13.1 Ti–Ti (3.07 Å) bonds per nm², for the two new faces together.", "The slab is bare and stoichiometric. A learned potential (PET-OMat) chose its cut and starting positions, from which r²SCAN relaxed it. A reconstruction may have been missed, and no other thickness was tried."], "structure": {"origin_choice": 2, "cell": {"a": 3.904, "c": 24.231}, "sites": [["Ti", "8e", 0, 0.25, 0.299], ["Ga", "8e", 0, 0.25, 0.1245], ["Ga", "8e", 0, 0.25, 0.7865]], "relaxed_in": "r²SCAN", "starting_structure": "a calculated one from the Materials Project", "slab": {"atoms": 12, "thickness_A": 12.1, "surface_cell": {"a": 3.9, "b": 3.9, "gamma": 90.0}}}, "values": {"surface_energy_J_per_m2": 1.36, "work_function_eV": 4.11, "tensile_surface_stress_averaged_over_directions_N_per_m": 2.6, "outer_atoms_move_out_from_slab_middle_A": {"Ga": 0.05}}, "ground_state": {"method": "r²SCAN", "program": "dft", "energy_above_hull_meV_per_atom": 0, "magnetic_order": "none"}, "run_times": {"this_property": ["The learned potential PET-OMat, first guess at the structure, which DFT may not use (12 atoms): 12 s on 4 vCPUs (AMD EPYC).", "The learned potential PET-OMat, screening and relaxations of candidate slabs, 3 runs (at most 112 atoms): from 27 s (1 face) to 2.8 min (14 faces) on 16 vCPUs (AMD EPYC), summing to 4.1 min.", "r²SCAN relaxation in a fixed cell (60 atoms, 21 k-points, cell with vacuum, 5 steps): 4 s on one H100 GPU.", "r²SCAN relaxation in a fixed cell (12 atoms, 100 k-points, cell with vacuum, 4 steps): 22 s on 4 vCPUs (Intel Xeon 6975P-C).", "r²SCAN relaxation in a fixed cell (36 atoms, 30 k-points, cell with vacuum, 6 steps): 61 s on 16 vCPUs (AMD EPYC).", "r²SCAN single point, 5 runs: from 36 s (12 atoms, 196 k-points, cell with vacuum) to 6.1 min (60 atoms, 40 k-points, cell with vacuum) on 4 vCPUs, summing to 13 min.", "r²SCAN single point (36 atoms, 70 k-points, cell with vacuum): 54 s on 16 vCPUs (AMD EPYC).", "Together these used 2.5 vCPU-hours and 4 s of an H100.", "These runs were for 3 cuts of its faces together."]}}